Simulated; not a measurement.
{"formula": "Lu2OsAg", "space_group": "Fm-3m", "property": "orbital make-up of the electronic states", "method": {"name": "r²SCAN, with Löwdin's projections of the states", "program": "our DFT code", "known_error": "In our tests on 61 crystals, our DFT code and VASP agreed within 0.05 eV on a centre and 1 point on a share nine times in ten, but another choice of orbitals often changes a share by 10 to 60% of itself, and typically moves a centre by 0.1 eV, or by 0.3 for an early metal's d and 0.7 for a metal's p."}, "notes": ["Our DFT code projects the states on free atoms' orbitals, made orthogonal by Löwdin's method, and our own script averages over energy, so counts and shares are approximate.", "A shell's centre is the mean energy of the middle 80% of its filled states, over all its element's atoms, and its marks are the means around their 10% and 90% points. Its count includes its share of the bonds, so a formally empty shell has one too.", "Energies are from the Fermi level, and states are counted down to −12 eV, or −17 for Lu 5d. A shell may have gaps between its marks, so its centre is a mean and needn't be a level. Weight in a distant band can pull a mark far out, and the centre too.", "Densities of states are of both spins, and are converged to about 5%, except beside narrow peaks and in dips. Those at the Fermi level are averaged over about 0.1 eV, so beside a steep edge they take in its tail.", "The rest of the states lies in shells that aren't named, such as most elements' outer s, or in no orbital, as between the atoms. Most metals' empty p shells aren't projected on, so their neighbours' counts and shares take in part of that weight.", "The d shell of Lu is wide enough to take in part of the neighbours' states, so its weight in the filled states and at the Fermi level can be too high.", "r²SCAN puts Lu's filled 4f levels too high, so their centre is too shallow.", "These states are calculated without spin–orbit coupling, which would split Lu 4f and Os 5d."], "structure": {"cell": {"a": 6.813}, "sites": [["Lu", "8c", 0.25, 0.25, 0.25], ["Os", "4a", 0, 0, 0], ["Ag", "4b", 0.5, 0.5, 0.5]], "relaxed_in": "r²SCAN", "starting_structure": "a calculated one from the Materials Project"}, "values": {"filled_shells": {"Lu 5d": {"electrons_per_atom": 2.2, "centre_eV": -2.44, "lower_mark_eV": -5.3, "upper_mark_eV": -0.6}, "Lu 4f": {"electrons_per_atom": 14.0, "centre_eV": -4.51, "lower_mark_eV": -4.6, "upper_mark_eV": -4.4}, "Os 5d": {"electrons_per_atom": 7.3, "centre_eV": -1.81, "lower_mark_eV": -3.1, "upper_mark_eV": -1.1}, "Ag 4d": {"electrons_per_atom": 9.7, "centre_eV": -5.69, "lower_mark_eV": -6.0, "upper_mark_eV": -4.7}}, "states_at_the_fermi_level_per_eV_per_atom": 0.52, "mean_states_per_eV_per_atom_in_ranges_from_the_fermi_level": {"−1.5 to 0 eV": 0.56, "−0.3 to 0 eV": 0.49, "0 to 0.3 eV": 0.56, "0 to 1.5 eV": 0.52}, "shares_at_the_fermi_level_percent": {"Lu 5d": 50, "Os 5d": 19, "Ag 4d": 3, "the rest": 27}, "states_at_the_fermi_level_per_eV_per_atom_of_its_element": {"Lu 5d": 0.53, "Lu 4f": 0.004, "Os 5d": 0.4, "Ag 4d": 0.068}}, "ground_state": {"method": "r²SCAN", "program": "our DFT code", "energy_above_hull_meV_per_atom": 54, "magnetic_order": "none"}, "notes_on_the_results": {"notes": ["Within 1.5 eV of the Fermi level the density of states, per eV and atom and averaged over about 0.1 eV, is highest (1.55) at the lower end of that range. Within 1.5 eV of the Fermi level it is lowest (0.17) at −0.60 eV.", "The remaining notes are on the crystal's structure and ground state.", "The crystal lies 54 meV per atom above another structure of this formula, one from Alexandria in space group P4/mmm."]}, "run_times": {"this_property": ["Our DFT code, r²SCAN single point with density of states (4 atoms, 9×9×9 k-mesh, 17×17×17 k-mesh for the density of states): 36 s on 4 vCPUs (Intel Xeon)."]}}